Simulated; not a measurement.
{"material": "amorphous Al₅₄Hf₃₆La₁₀ oxide", "family": "amorphous high-κ oxides", "design": {"base": "Al", "second": "La", "second_percent": 10, "third": "Hf", "third_percent": 36, "fourth": null, "fourth_percent": 0, "nitrogen": 0}, "nominal_atomic_percent": {"Al": 20.15, "Hf": 13.43, "La": 3.73, "O": 62.69}, "method": "One cell of this glass, which learned potentials quenched from the melt and DFT then relaxed. One cell's values scatter about the glass's. Springs kept the hot anions from pairing. So fast a quench leaves more disorder than a real glass has, and the composition may really crystallise or unmix. VASP then calculated the cells in r²SCAN+rVV10 at one k-point, without spin. A cell counts as relaxed if no force is over 0.15 eV/Å. A learned potential proposes how the ions follow a strain or a field, and directions in which it slides are pinned. That can leave one cell's modulus a fifth too high. The moduli are Voigt's averages, an upper bound. Neighbours are counted within 1.32 times the cation's usual distance to its three nearest anions, and their means are over the cations. The mean bond length averages each kind of bond's median. The formation energy is from the elements' crystals and molecules, whose runs had their own cutoff and k-meshes, with no correction. The electrons' responses are plain r²SCAN's. The spectrum is of independent electrons on a finer mesh, with the empty bands raised by HSE06's shift. Tauc's line is fitted where α is 30,000 to 200,000 per cm, and no gap is given where it ends well below the cells' lowest transitions. The index is at 633 nm, from ε∞ in a finite field, with that spectrum's dispersion.", "check_against_measurements": {"summary": "Against measurements on dense films and bulk glasses of oxides and oxynitrides, this method's mean error, and its root-mean-square error in a change, were: density 1% low and 5% (45 cases); Young's modulus 18% low and 21% (29 cases); index 1% high and 3% (34 cases); dielectric constant κ 3% low and 37% (76 cases); Tauc gap 13% low and 23% (31 cases, and 1 with no value). Over amorphous materials of all sorts, they were 1% high and 2% for 50 bond lengths, and 1% high and 13% for 53 coordination numbers. No formation energy or thermal conductivity was compared.", "properties": {"density": {"bar": "met", "least_change_taken_as_resolved": "12%"}, "Young's modulus": {"bar": "missed, with an error in a change of 21% (23% among films), against a bar of 11% and 64% for predicting no change", "least_change_taken_as_resolved": "26%"}, "refractive index": {"bar": "missed, with an error in a change of 4.1% among films, against a bar of 3.5% and 19% for predicting no change", "least_change_taken_as_resolved": "7%"}, "dielectric constant κ": {"bar": "missed, with an error in a change of 37% (45% among films), against a bar of 15% and 90% for predicting no change", "least_change_taken_as_resolved": "57%"}, "Tauc gap": {"bar": "missed, with an error in a change of 23%, against a bar of 9% and 39% for predicting no change", "least_change_taken_as_resolved": "26%"}, "mean bond length": {"bar": "missed, with an error in a change of 2.7% among films, against a bar of 2% and 22% for predicting no change", "least_change_taken_as_resolved": "4%"}, "mean coordination number": {"bar": "missed, with an error in a change of 13% (15% among films), against a bar of 10% and 69% for predicting no change", "least_change_taken_as_resolved": "17%"}}}, "atoms_in_the_cell": {"Al": 21, "Hf": 14, "La": 3, "O": 64}, "density_g_per_cm3": 5.983, "youngs_modulus_gpa": 136.66, "mean_coordination": 5.316, "mean_bond_length_angstrom": 2.003, "formation_energy_ev_per_atom": -3.47, "static_dielectric_constant": 12.768, "refractive_index": 1.859, "tauc_gap_ev": 5.839, "bulk_modulus_gpa": 120.719, "shear_modulus_gpa": 52.108, "electronic_dielectric_constant": 3.379, "hse06_gap_between_levels_at_gamma_ev": 5.353, "failures": [], "structure_from_the_learned_potential": {"cubic_cell_side_angstrom": 10.809, "positions_angstrom": {"Al": [[5.08, 3.283, 2.803], [4.207, 3.094, 8.218], [1.353, 7.794, 9.855], [5.727, 4.348, 5.952], [8.011, 7.56, 0.181], [2.807, 0.54, 7.789], [8.577, 4.77, 5.666], [0.962, 2.619, 0.309], [6.953, 7.435, 6.283], [0.216, 0.324, 6.023], [4.702, 0.356, 10.139], [1.407, 8.616, 7.274], [9.425, 7.073, 8.299], [7.23, 2.338, 4.215], [3.367, 9.844, 2.579], [2.084, 10.54, 0.097], [2.247, 4.778, 9.576], [6.588, 2.431, 8.762], [3.594, 6.526, 5.593], [9.327, 8.651, 5.434], [4.92, 8.345, 0.045]], "Hf": [[6.817, 8.541, 2.878], [10.241, 3.671, 7.969], [2.001, 4.04, 6.079], [7.235, 9.824, 9.071], [8.565, 4.272, 10.563], [9.616, 1.141, 9.892], [10.125, 3.425, 3.217], [8.35, 1.159, 6.749], [1.311, 7.468, 4.336], [9.46, 6.421, 2.593], [5.42, 5.393, 10.529], [7.537, 0.9, 1.513], [4.432, 8.375, 7.851], [2.085, 1.629, 3.381]], "La": [[2.808, 5.483, 1.95], [10.561, 9.755, 2.086], [5.274, 10.312, 5.25]], "O": [[3.958, 4.621, 9.1], [8.675, 2.111, 3.137], [9.944, 8.08, 3.786], [0.234, 7.742, 8.455], [7.378, 8.519, 4.889], [6.414, 0.431, 10.736], [9.525, 7.705, 1.041], [6.141, 1.856, 2.658], [6.543, 8.867, 7.418], [3.381, 3.201, 3.216], [9.555, 4.586, 1.546], [2.831, 8.042, 6.289], [3.985, 4.764, 6.005], [5.174, 7.132, 9.35], [5.989, 3.665, 4.336], [6.758, 0.769, 7.971], [10.081, 4.889, 6.509], [8.223, 3.021, 5.673], [7.98, 10.135, 2.688], [2.985, 0.414, 9.557], [2.284, 3.647, 0.092], [6.997, 0.921, 5.225], [9.38, 10.429, 5.842], [4.385, 6.861, 0.874], [2.98, 2.263, 7.216], [4.914, 1.969, 9.363], [5.757, 3.27, 7.341], [4.08, 10.33, 7.164], [0.707, 0.57, 4.38], [10.476, 1.844, 6.952], [0.317, 8.506, 5.856], [9.339, 5.379, 8.989], [6.683, 3.85, 9.864], [1.357, 10.491, 7.227], [10.482, 3.218, 10.023], [1.74, 5.892, 5.741], [1.759, 6.212, 10.412], [0.666, 2.547, 2.025], [7.056, 5.554, 6.113], [5.14, 7.24, 6.208], [2.591, 8.445, 8.761], [3.255, 6.664, 3.889], [4.947, 9.085, 3.158], [9.018, 10.614, 0.377], [5.16, 9.579, 9.44], [8.456, 2.295, 0.374], [3.895, 9.81, 0.738], [5.038, 4.36, 1.424], [0.682, 6.074, 2.988], [0.968, 3.24, 4.563], [7.502, 6.744, 2.705], [9.016, 10.714, 8.459], [1.919, 8.855, 3.048], [9.133, 4.981, 4.052], [8.337, 8.066, 9.342], [6.636, 8.564, 0.662], [8.466, 2.582, 8.5], [2.104, 0.328, 1.793], [7.404, 5.922, 0.138], [8.757, 7.447, 6.696], [0.704, 0.957, 10.532], [1.402, 4.233, 8.077], [1.106, 9.088, 0.185], [3.569, 0.353, 3.875]]}}, "structure_relaxed_by_dft": {"cubic_cell_side_angstrom": 10.774, "positions_angstrom": {"Al": [[5.01, 3.316, 3.006], [4.252, 3.12, 8.104], [1.348, 7.704, 9.766], [5.788, 4.481, 5.987], [7.995, 7.44, 0.047], [2.842, 0.557, 7.749], [8.587, 4.883, 5.693], [0.967, 2.447, 0.304], [6.954, 7.538, 6.17], [0.243, 0.332, 5.971], [4.642, 0.43, 10.072], [1.394, 8.617, 7.253], [9.486, 6.813, 8.051], [7.212, 2.416, 4.311], [3.352, 9.761, 2.507], [2.075, 10.335, 0.066], [2.268, 4.674, 9.488], [6.604, 2.453, 8.721], [3.611, 6.562, 5.529], [9.3, 8.734, 5.344], [4.893, 8.276, 0.024]], "Hf": [[6.826, 8.491, 2.751], [10.312, 3.698, 7.956], [2.224, 3.928, 5.813], [7.38, 9.674, 8.985], [8.568, 4.175, 10.57], [9.491, 1.065, 9.78], [10.076, 3.376, 3.249], [8.398, 1.199, 6.751], [1.267, 7.438, 4.295], [9.377, 6.373, 2.58], [5.399, 5.306, 10.57], [7.327, 0.961, 1.58], [4.45, 8.377, 7.823], [2.073, 1.578, 3.364]], "La": [[2.747, 5.521, 1.891], [10.502, 9.703, 2.035], [5.296, 10.292, 5.157]], "O": [[3.997, 4.569, 9.091], [8.588, 2.117, 3.179], [9.91, 8.064, 3.745], [0.283, 7.618, 8.335], [7.351, 8.654, 4.785], [5.696, 0.683, 0.625], [9.366, 7.72, 1.078], [6.065, 1.883, 2.946], [6.515, 8.871, 7.335], [3.35, 3.233, 3.725], [9.485, 4.526, 1.597], [2.791, 7.908, 6.374], [4.075, 4.884, 6.066], [5.133, 7.105, 9.323], [6.06, 3.833, 4.385], [6.914, 0.774, 8.154], [9.819, 5.259, 6.844], [8.323, 3.12, 5.689], [8.009, 10.114, 2.551], [2.907, 0.452, 9.545], [2.26, 3.516, 0.021], [6.925, 1.055, 5.389], [9.355, 10.508, 5.681], [4.435, 6.758, 0.9], [3.063, 2.25, 7.087], [4.916, 1.919, 9.166], [5.843, 3.334, 7.309], [4.109, 10.302, 7.134], [0.718, 0.518, 4.301], [10.49, 1.874, 6.908], [0.341, 8.581, 5.792], [9.472, 5.324, 9.194], [6.66, 3.757, 9.918], [1.392, 10.492, 7.177], [10.496, 3.067, 9.943], [1.71, 5.747, 5.537], [1.812, 6.13, 10.321], [0.685, 2.542, 2.029], [7.073, 5.678, 6.129], [5.132, 7.374, 6.061], [2.584, 8.526, 8.776], [3.242, 6.722, 3.83], [4.977, 9.08, 3.046], [8.351, 10.507, 10.723], [5.287, 9.635, 9.474], [8.441, 2.194, 0.422], [3.655, 9.462, 0.679], [4.889, 4.243, 1.514], [0.673, 6.125, 2.855], [0.883, 3.131, 4.582], [7.443, 6.649, 2.896], [9.152, 10.589, 8.258], [1.859, 8.848, 3.01], [9.336, 5.029, 4.158], [8.357, 7.847, 9.166], [6.628, 8.421, 0.611], [8.501, 2.626, 8.486], [2.172, 0.353, 1.707], [7.375, 5.819, 0.212], [8.739, 7.58, 6.583], [0.51, 0.75, 10.642], [1.497, 4.198, 7.919], [0.972, 8.953, 0.155], [3.53, 0.286, 3.838]]}}, "run_times": ["melt and quench on the learned potential PET-MAD-S 1.6 (with VASP's single points, to correct its pressure), 6 runs (99 to 102 atoms): 3,880 to 7,991 s each on 4 vCPUs (AMD EPYC, Intel Xeon).", "r²SCAN+rVV10 relaxation in VASP, 6 runs (99 to 102 atoms): 195 to 885 s each on 16 vCPUs (AMD EPYC, Intel Xeon).", "r²SCAN response to a field in VASP, 4 runs (99 to 102 atoms): 1,608 to 2,166 s each on 16 vCPUs (AMD EPYC).", "r²SCAN+rVV10 force constants in VASP, 4 runs (99 to 102 atoms): 520 to 1,776 s each on 16 vCPUs (AMD EPYC, Intel Xeon).", "r²SCAN+rVV10 elastic constants in VASP, 6 runs (99 to 102 atoms): 818 to 2,693 s each on 16 vCPUs (AMD EPYC, Intel Xeon).", "HSE06 levels in VASP, 4 runs (99 to 102 atoms): 243 to 293 s each on 16 vCPUs (AMD EPYC).", "r²SCAN optical spectrum in VASP, 4 runs (99 to 102 atoms): 643 to 795 s each on 16 vCPUs (AMD EPYC)."]}